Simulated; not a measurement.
{"formula": "C24H12I4N2", "space_group": "P-1", "property": "refractive index and optical absorption", "method": {"name": "r²SCAN+rVV10 by independent particles, moved to HSE06's gap, without excitons, local fields, phonons or spin–orbit coupling", "program": "dft", "known_error": "In our tests on three crystals of molecules or rare-gas atoms the refractive index was 6 to 9% too high, partly because their relaxed cells are denser than the measured ones."}, "notes": ["Local fields, which are strong in a molecule or a molecular ion, would lower the index most along its bonds, and can halve the birefringence. If p, d or f levels of I form a band edge, spin–orbit coupling mixes them, which can brighten a weak or forbidden transition, though not one that parity forbids, and can shrink the spread between polarisations.", "The onsets rest on HSE06's gap, which is too narrow in such crystals, and leave out excitons, which lower a real edge and so take back much of that error, or reverse it. In our two tests, that gap lay 0.3 and 0.4 eV above the measured edge of absorption.", "Coordinates of k are in the reciprocal axes of the conventional cell."], "caution": "Some of these results are doubtful; see the notes after them.", "values": {"refractive_index_at_long_wavelengths": 2.15, "electronic_permittivity": 4.63, "refractive_index_at_589_nm": 2.41, "refractive_index_at_589_nm_by_polarisation": {"at 29° from a": 1.73, "at 38° from b": 2.35, "at 38° from c": 2.98}, "birefringence_at_long_wavelengths": 0.81, "birefringence_at_589_nm": 1.246, "abbe_number": null, "onset_of_direct_absorption_at_1_per_μm_eV": 2.33, "onset_above_band_gap_eV": 0.27, "onset_of_direct_absorption_at_10_per_μm_eV": 2.65, "direct_absorption_at_589_nm_per_μm": 0.58, "efficiency_of_an_ideal_solar_cell_0.5_μm_thick_by_direct_absorption_percent": 15.8}, "structure": {"cell": {"a": 4.135, "b": 7.189, "c": 18.991, "alpha": 96.06, "beta": 94.59, "gamma": 99.16}, "sites": [["C", "2i", 0.0059, 0.3015, 0.2878], ["C", "2i", 0.0137, 0.4429, 0.4704], ["C", "2i", 0.0429, 0.341, 0.4163], ["C", "2i", 0.0872, 0.2358, 0.3521], ["C", "2i", 0.1925, 0.063, 0.2215], ["C", "2i", 0.2226, 0.0643, 0.3502], ["C", "2i", 0.2778, 0.9775, 0.2824], ["C", "2i", 0.3019, 0.9786, 0.4111], ["C", "2i", 0.4132, 0.8086, 0.277], ["C", "2i", 0.418, 0.4616, 0.9688], ["C", "2i", 0.4333, 0.8143, 0.4045], ["C", "2i", 0.4899, 0.7291, 0.3374], ["H", "2i", 0.1008, 0.5703, 0.7129], ["H", "2i", 0.2384, 0.0002, 0.1695], ["H", "2i", 0.254, 0.0421, 0.4627], ["H", "2i", 0.4532, 0.744, 0.2248], ["H", "2i", 0.4065, 0.4003, 0.6657], ["H", "2i", 0.4924, 0.7471, 0.4512], ["N", "2i", 0.0563, 0.217, 0.2241], ["I", "2i", 0.2158, 0.6116, 0.8906], ["I", "2i", 0.3353, 0.1673, 0.9397]], "relaxed_in": "r²SCAN+rVV10", "starting_structure": "a measured one from the Crystallography Open Database"}, "ground_state": {"method": "r²SCAN+rVV10", "program": "dft", "energy_above_hull_meV_per_atom": 388, "magnetic_order": "none"}, "notes_on_the_results": {"notes": ["Every transition is moved up by 0.70 eV, which makes the least direct gap 2.06 eV, as in HSE06. That is also its band gap.", "The transition across r²SCAN+rVV10's least direct gap, at the zone-boundary point k = (0, 0, 0.5), is weak: its Kane energy 2|p|²/m is 0.08 eV, as a mean over polarisations. The first transition at that point whose mean Kane energy is 1 eV or more lies 0.58 eV higher.", "Some polarisation reaches 1 per μm at 2.07 eV, but from 2.14 to 2.30 eV none does, and only at 3.49 eV do they all. The first polarisation lies at 21° from c and the last at 23° from a, 90° apart. In between, the strongest absorption falls back to 0.57 per μm, at 2.26 eV.", "Up to 9 eV, the mean ε₂, smoothed by 0.1 eV, has peaks of 4.2 at 2.9 eV, 6.1 at 5.2 eV and 2.1 at 7.7 eV.", "Light of 589 nm lies above the direct gap, so the index there is the real part of a complex one, which we haven't tested and which can change fast with the wavelength. The mean index rises by 0.4226 from 656 to 486 nm, for an Abbe number of 3.3, which doesn't count, since the crystal absorbs at or near those wavelengths.", "Sunlight (AM1.5G) offers 13.3 mA/cm² above the band gap of 2.06 eV, of which a film 500 nm thick on a mirror, with no reflection at its front, absorbs 9.8. With only the radiative loss of a perfect absorber with that gap, a film's efficiency would be 15.8%.", "Spin–orbit coupling, which is left out, narrows the least direct gap by 0.09 eV, and may move the onsets by as much.", "A weaker band lies below the main absorption, and the onset at 1 per μm may be either's.", "The remaining notes are on the crystal's structure and ground state.", "Its volume ends 6% smaller than in the measured structure from which it began. The calculation leaves out thermal and zero-point expansion.", "In our tests on crystals of molecules, so narrow a gap in r²SCAN+rVV10 was typically 25 to 40% narrower than HSE06's, which may itself be too narrow."]}, "run_times": {"this_property": ["HSE06 single point with band energies (42 atoms, 30 k-points, bands at 6 k-points): 62 s on 32 vCPUs (Intel Xeon).", "r²SCAN+rVV10 single point with independent-particle optics (42 atoms, 32 k-points, 214 bands, k·p interpolation between the k-points): 52 s on 16 vCPUs (Intel Xeon).", "r²SCAN+rVV10 single point with independent-particle optics (42 atoms, 32 k-points, 1 k-point for the optics, 53 empty bands): 50 s on 16 vCPUs (Intel Xeon).", "Together these used 60 vCPU-minutes."]}}